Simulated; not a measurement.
{"formula": "Ag13Al2", "space_group": "P-1", "property": "relaxed structure and formation energy", "method": {"name": "r²SCAN", "program": "dft", "known_error": "On alloys and other crystals with few anions or none in our tests, it missed measured formation enthalpies by 0.05 eV per atom and volumes by 1.5% on average. Its competing phases and elements may have used any of our builds. Put on one zero, their energies agreed within 0.13 meV per atom in nine of ten, but about one magnetic run in fifty ended in another state."}, "notes": ["A learned potential took the relaxation's first steps, and DFT finished it. No distortion of lower symmetry was looked for, except any that an order of spins or orbitals brings, so the crystal may be unstable against one.", "The hull is built from a list of measured and predicted phases of these elements, in the same method. Most of those were relaxed by a learned potential and then loosely by DFT, which in a few left the potential's cell as it was.", "In our tests the cohesive energies of 22 transition metals missed by 0.4 eV per atom on average, and a compound carries its elements' errors in proportion.", "The states at the Fermi level are averaged over about 0.1 eV.", "A label such as Ag1 counts that element's sites, in the structure's order.", "The formation energy is relative to fcc Ag and fcc Al.", "Our list of phases has no other structure of this formula, so none was compared."], "structure": {"cell": {"a": 5.005, "b": 7.063, "c": 7.658, "alpha": 109.17, "beta": 95.54, "gamma": 89.62}, "sites": [["Ag", "1a", 0, 0, 0], ["Ag", "2i", 0.1358, 0.2536, 0.7873], ["Ag", "2i", 0.1983, 0.398, 0.1969], ["Ag", "2i", 0.2623, 0.526, 0.5978], ["Ag", "2i", 0.3328, 0.6637, 0.0025], ["Ag", "2i", 0.3847, 0.805, 0.4078], ["Ag", "2i", 0.4701, 0.929, 0.7986], ["Al", "2i", 0.0702, 0.1368, 0.3958]], "relaxed_in": "r²SCAN", "before_relaxation": {"source": "a calculated one from the Alexandria database", "space_group": "P-1", "cell": {"a": 5.016, "b": 7.152, "c": 7.77, "alpha": 108.03, "beta": 95.85, "gamma": 90.73}, "sites": [["Ag", "1a", 0, 0, 0], ["Ag", "2i", 0.1354, 0.2521, 0.7871], ["Ag", "2i", 0.1986, 0.3975, 0.198], ["Ag", "2i", 0.2624, 0.5247, 0.598], ["Ag", "2i", 0.3326, 0.6637, 0.0029], ["Ag", "2i", 0.3852, 0.8048, 0.4087], ["Ag", "2i", 0.4687, 0.9292, 0.7982], ["Al", "2i", 0.0697, 0.1385, 0.3948]]}}, "values": {"formation_energy_eV_per_atom": -0.02, "energy_above_hull_meV_per_atom": 21, "cohesive_energy_eV_per_atom": 2.99, "band_gap_eV": 0.0, "states_at_fermi_level_per_eV_per_atom": 0.26, "unenhanced_sommerfeld_coefficient_mJ_per_K2_per_mol_of_atoms": 0.61, "density_g_per_cm3": 9.5, "volume_Å3_per_atom": 16.96, "magnetic_order": "none", "dimensions_of_bonding": 3, "is_polar": false, "nearest_neighbours_Å": {"Ag–Al": 2.8, "Ag–Ag": 2.82}, "neighbours": {"Ag1": "2 Al at 2.85 Å and 10 Ag at 2.85 to 2.91 Å [cuboctahedron]", "Ag2": "2 Al at 2.80 and 2.82 Å and 10 Ag at 2.84 to 2.95 Å [cuboctahedron]", "Ag3": "11 Ag at 2.84 to 2.95 Å and 1 Al at 2.86 Å [cuboctahedron]", "Ag4 and Ag7": "2 Al at 2.80 to 2.92 Å and 10 Ag at 2.82 to 2.96 Å [cuboctahedron]", "Ag5": "12 Ag at 2.84 to 2.94 Å [cuboctahedron]", "Ag6": "3 Al (1 at 2.80, 1 at 2.84 and 1 at 2.95 Å) and 9 Ag at 2.82 to 2.96 Å [cuboctahedron]", "Al": "11 Ag at 2.80 to 2.95 Å and 1 Al at 3.01 Å [cuboctahedron]"}, "lowest_mixture_of_other_formulas": [{"formula": "Ag4Al", "space_group": "P2_13", "share_of_atoms": 0.667, "formation_energy_eV_per_atom": -0.062, "structure_is_by_analogy": true}, {"formula": "Ag", "share_of_atoms": 0.333}], "energy_above_that_mixture_meV_per_atom": 21}, "notes_on_the_results": {"notes": ["The relaxed crystal is itself among the listed phases, one from Alexandria.", "No lower state came from starting with parallel spins."]}, "run_times": {"relaxation_and_ground_state": ["The learned potential PET-MAD, first guess at the structure, which DFT may not use (15 atoms): 10 s on 4 vCPUs (Intel Xeon).", "r²SCAN single point, 5 runs (15 atoms): from 8 s (45 k-points, spin-polarised) to 23 s (360 k-points) on 16 vCPUs (AMD EPYC), summing to 74 s.", "r²SCAN relaxation, 2 runs (15 atoms, 5 steps): 22 s (160 k-points) and 48 s (360 k-points) on 16 vCPUs (AMD EPYC).", "r²SCAN single point with band energies (15 atoms, 192 k-points, bands at 490 k-points): 40 s on 16 vCPUs (AMD EPYC).", "Together these used 50 vCPU-minutes."]}}